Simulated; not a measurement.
{"formula": "ScAl3C3", "space_group": "P6_3/mmc", "property": "point defect", "of": {"defect": "N on C's site", "site": ["C", "2d", "1/3", "2/3", 0.75]}, "method": {"name": "r²SCAN supercell at one k-point, searched from several starting structures in PBEsol, corrected for its size, and set against HSE06's band edges", "program": "VASP 6.6.1, with our DFT code for the band edges and the permittivity, and pydefect 0.10.1 for the correction", "known_error": "Twenty donors' levels were 0.15 eV from measured ones on average, but the seven deeper than 0.1 eV were 0.4 off and the worst 1.4; formation energies were 0.5 eV off for Schottky and Frenkel pairs, nearly all in halides, and a like calculation of neutral oxygen vacancies was 0.8 eV off."}, "notes": ["Only the nearest neighbours are listed, so longer bonds may be left out.", "The remaining notes are on the crystal's structure and ground state.", "In an intermetallic compound, boride, carbide or silicide of a transition metal, the gap in r²SCAN can be too wide as well as too narrow."], "caution": "Some of these results are doubtful; see the notes after them.", "values": {"host_band_gap_eV": 0.74, "stable_charges": [1, 0], "further_charges_may_be_stable": true, "transition_levels": [{"charges": "+1/0", "above_valence_band_eV": 0.74, "below_conduction_band_eV": 0.0, "kind": "shallow donor"}], "formation_energy_with_fermi_level_at_valence_band_top_eV": {"+1": -0.31, "0": 0.43}, "formation_energy_with_fermi_level_in_mid_gap_eV": 0.06, "growth_for_these_energies": {"favours_the_defect": "most", "chemical_potentials_from_elements_at_0_K_eV": {"N": -3.06, "C": -0.51}, "in_equilibrium_with": ["solid AlN from the Materials Project", "solid ScAl₃ from the Materials Project", "solid ScN from the Materials Project"]}}, "structure": {"cell": {"a": 3.346, "c": 16.722}, "sites": [["Sc", "2a", 0, 0, 0], ["Al", "2c", "1/3", "2/3", 0.25], ["Al", "4f", "1/3", "2/3", 0.6295], ["C", "2d", "1/3", "2/3", 0.75], ["C", "4f", "1/3", "2/3", 0.0869]], "relaxed_in": "r²SCAN", "starting_structure": "a measured one from the Crystallography Open Database"}, "ground_state": {"method": "r²SCAN", "program": "our DFT code", "energy_above_hull_meV_per_atom": 0, "magnetic_order": "none"}, "notes_on_the_results": {"notes": ["Charges from +1 to −1 were calculated, in a supercell of 126 atoms whose images lie 10.0 Å apart. There, at one mean-value k-point, away from Γ, VASP relaxed nine defect structures with PBEsol, and then, with r²SCAN, the best at each charge that the defect held. A relaxation stops, often at its first step in the second functional, once it is predicted to gain under 4 meV more in the first or 8 meV in the second, and that gain is counted. One that runs out of steps may have up to 50 meV left. The size correction (after Kumagai and Oba) uses a static permittivity of 22 to over 200 by axis. Of two sites it is on the one that is lowest at a charge of +1, by 0.11 eV in PBEsol. Its other charges were started only there, and on another site its levels may differ.", "Aligned by the mean electrostatic potential, HSE06's valence-band top lies 0.35 eV below r²SCAN's, and its conduction-band bottom 0.10 eV above r²SCAN's, whose gap is 0.29 eV with the supercell's settings. Unless it is said below, a deep level stays put while those edges move, so its depth changes by that edge's shift.", "The level (+1/0) is shallow: no deeper state of its electron was found by a search that began in PBEsol, and a hydrogen-like model with a calculated band mass of 0.39 free-electron masses binds it by under 0.01 eV.", "At a charge of +1, it has 5 Al at 1.93 to 2.06 Å, where C had 5 Al at 1.93 to 2.01 Å.", "At a charge of −1 the extra electrons spread widely from each of the search's usual starting structures that settled in PBEsol, whose conduction band lies too low. So four distorted starting structures were relaxed again at a k-point where that band lies 0.28 eV higher. None gave a settled structure with those electrons localised in the gap. A DX centre isn't ruled out.", "N₂ is taken as no richer than at 1000 K and 1 bar, and all else is at 0 K. With the Fermi level less than 0.31 eV above the valence-band top its energy is below zero, so it would form until it had pushed the Fermi level back."]}, "run_times": {"this_property": ["Our DFT code, r²SCAN single point (14 atoms, 98 k-points): 6 s on 4 vCPUs (AMD EPYC).", "Our DFT code, HSE06 single point (14 atoms, 128 k-points): 22 s on 16 vCPUs (AMD EPYC).", "Our DFT code, r²SCAN single point with band energies (14 atoms, 162 k-points, bands at 4 k-points): 6 s on 4 vCPUs (AMD EPYC).", "Our DFT code, r²SCAN DFPT Γ-point phonons, permittivity and Born charges with their ground state (14 atoms, 128 k-points, 363-point k-mesh for the density and further k-points of its own for the field's response): 25 s on 16 vCPUs (AMD EPYC).", "Our DFT code, r²SCAN DFPT Γ-point phonons with their ground state (14 atoms, 507 k-points): 32 s on 16 vCPUs (AMD EPYC).", "pydefect, finite-size charge corrections, 8 runs: 3 to 6 s each on 4 vCPUs (AMD EPYC), summing to 37 s.", "Its runs, timed or not, include those on the perfect crystal, and any on an element, but not those behind its hull of competing phases."]}}